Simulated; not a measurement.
{"formula": "In2GaCl3", "space_group": "P-1", "property": "orbital make-up of the electronic states", "method": {"name": "r²SCAN+rVV10, with Löwdin's projections of the states", "program": "our DFT code", "known_error": "In our tests on 61 crystals, our DFT code and VASP agreed within 0.05 eV on a centre and 1 point on a share nine times in ten, but another choice of orbitals often changes a share by 10 to 60% of itself, and typically moves a centre by 0.1 eV, or by 0.3 for an early metal's d and 0.7 for a metal's p."}, "notes": ["Our DFT code projects the states on free atoms' orbitals, made orthogonal by Löwdin's method, and our own script averages over energy, so counts and shares are approximate.", "A shell's centre is the mean energy of the middle 80% of its filled states, over all its element's atoms, and its marks are the means around their 10% and 90% points. Its count includes its share of the bonds, so a formally empty shell has one too.", "Energies are from the valence-band top, and states are counted down to −17 eV. A shell may have gaps between its marks, so its centre is a mean and needn't be a level. Weight in a distant band can pull a mark far out, and the centre too.", "The shares of the highest filled and the lowest empty state are means over any states that are degenerate with them. Those within 0.3 eV can differ, since a flatter band nearby can outweigh that state.", "The rest of the states lies in shells that aren't named, such as most elements' outer s, or in no orbital, as between the atoms.", "These states are calculated without spin–orbit coupling, which would split In 5p.", "The remaining notes are on the crystal's structure and ground state.", "The gap of a halide in r²SCAN+rVV10 is typically 25 to 35% too narrow, by our tests."], "values": {"filled_shells": {"In 5s": {"electrons_per_atom": 1.7, "centre_eV": -3.3, "lower_mark_eV": -6.3, "upper_mark_eV": -0.8}, "In 5p": {"electrons_per_atom": 1.0, "centre_eV": null, "lower_mark_eV": null, "upper_mark_eV": -1.8}, "Ga 4s": {"electrons_per_atom": 1.8, "centre_eV": -4.05, "lower_mark_eV": -6.7, "upper_mark_eV": -1.1}, "Ga 4p": {"electrons_per_atom": 1.0, "centre_eV": null, "lower_mark_eV": null, "upper_mark_eV": -1.8}, "Cl 3p": {"electrons_per_atom": 5.4, "centre_eV": -3.98, "lower_mark_eV": -5.8, "upper_mark_eV": -2.2}}, "shares_within_0.3_eV_of_the_valence_band_top_percent": {"In 5s": 58, "Cl 3p": 26, "Ga 4s": 10, "In 5p": 3, "Ga 4p": 1, "the rest": 2}, "shares_within_0.3_eV_of_the_conduction_band_bottom_percent": {"In 5p": 57, "Ga 4p": 21, "Cl 3p": 5, "In 5s": 2, "Ga 4s": 1, "the rest": 15}, "shares_of_the_highest_filled_state_percent": {"In 5s": 60, "Cl 3p": 27, "Ga 4s": 12, "the rest": 1}, "shares_of_the_lowest_empty_state_percent": {"In 5p": 58, "Ga 4p": 23, "Cl 3p": 3, "In 5s": 1, "the rest": 16}}, "structure": {"cell": {"a": 6.06, "b": 7.613, "c": 7.67, "alpha": 100.92, "beta": 103.9, "gamma": 103.43}, "sites": [["In", "2i", 0.0898, 0.3146, 0.0288], ["In", "2i", 0.2598, 0.3371, 0.6455], ["Ga", "2i", 0.4214, 0.9506, 0.6869], ["Cl", "2i", 0.1229, 0.0711, 0.2607], ["Cl", "2i", 0.2565, 0.6029, 0.4185], ["Cl", "2i", 0.3901, 0.7523, 0.9186]], "relaxed_in": "r²SCAN+rVV10", "starting_structure": "a calculated one from the Alexandria database"}, "ground_state": {"method": "r²SCAN+rVV10", "program": "our DFT code", "energy_above_hull_meV_per_atom": 76, "magnetic_order": "none"}, "notes_on_the_results": {"notes": ["Part of In 5p lies far down, among the s bands, which pull its lower mark down to −16.2 eV, and can pull its centre too, which comes out at −5.50 eV, so neither is given as a value.", "Part of Ga 4p lies far down, among the s bands, which pull its lower mark down to −16.2 eV, and can pull its centre too, which comes out at −5.69 eV, so neither is given as a value."]}, "run_times": {"this_property": ["Our DFT code, r²SCAN+rVV10 single point with density of states (12 atoms, 80 k-points, 640-point k-mesh for the density of states): 78 s on 16 vCPUs (Intel Xeon)."]}}